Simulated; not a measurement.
{"formula": "La4Ag2N", "space_group": "P2_1/m", "property": "magnetic ground state among collinear orders", "method": {"name": "r²SCAN", "program": "dft", "known_error": "On metals with no moment on V to Ni or in an f shell in our tests, it told rightly whether a magnet has a net moment or is an antiferromagnet in 4 of 7, gave moments to 7 of 18 that have no magnetic order, and made weak magnets' moments several times too large. Its competing phases and elements may have used any of our builds. Put on one zero, their energies agreed within 0.13 meV per atom in nine of ten, but about one magnetic run in fifty ended in another state."}, "notes": ["The moments are spins alone, and a site's is that within a sphere whose radius is about 0.4 of its atom's shortest bond.", "A label such as La1 counts that element's sites, in the structure's order.", "The polarisation is averaged over about 0.1 eV."], "caution": "Some of these results are doubtful; see the notes after them.", "values": {"magnetic_order": "ferromagnetic", "kind_of_order_is_decided_in_this_method": false, "net_moment_μB_per_formula_unit": 0.99, "magnetisation_T": 0.054, "site_moments_μB": {"La1": 0.06, "La3": 0.04, "Ag2": 0.05}, "spin_polarisation_at_fermi_level_percent": 11, "list_of_orders": [{"order": "parallel spins", "energy_meV_per_magnetic_atom": 0}, {"order": "no moments", "energy_meV_per_magnetic_atom": 23}]}, "structure": {"cell": {"a": 7.309, "b": 7.349, "c": 8.234, "beta": 106.57}, "sites": [["La", "2e", 0.0847, 0.25, 0.3833], ["La", "2e", 0.0854, 0.25, 0.9109], ["La", "4f", 0.482, 0.0062, 0.2434], ["Ag", "2e", 0.7302, 0.25, 0.062], ["Ag", "2e", 0.7383, 0.25, 0.5548], ["N", "2e", 0.2587, 0.25, 0.1911]], "relaxed_in": "r²SCAN", "starting_structure": "a calculated one from the Alexandria database"}, "ground_state": {"method": "r²SCAN", "program": "dft", "energy_above_hull_meV_per_atom": 71}, "notes_on_the_results": {"notes": ["By their coarse meshes of k-points, the list's energies can be several meV off.", "Another structure of this formula, one from Alexandria in space group C2/m, lies 58 meV per atom below the crystal.", "The magnetic order is undecided, since a rougher run with opposed spins, which are slight within the atomic spheres, ended near or below parallel spins and wasn't followed up. The values are for the lowest of the other states. DFT often gives a metal weak moments that the real one lacks, so this one's may not be real.", "No state is clearly lower than this one, of those found from eight collinear starts. The list's distances and energies, per magnetic atom, are from rougher runs with fewer k-points, on the structure relaxed from parallel spins. With the two compared states relaxed and with the full k-points, the best other state lies 17.1 meV per magnetic atom higher. Most of the moment lies outside the spheres of the atoms that count as magnetic, so these energies aren't couplings between those atoms' spins. One rougher run, whose opposed spins are slight within the atomic spheres, ended 2.3 meV per magnetic atom above parallel spins, and isn't counted among the other states. So parallel spins may lead by less or not at all. The atoms that count as magnetic here are 3/4 of the La and half of the Ag."]}}